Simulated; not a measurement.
{"formula": "BeMoF5", "space_group": "C2/c", "property": "electric field gradients and quadrupole couplings", "method": {"name": "r²SCAN+U (U = 2.7 eV on Mo)", "program": "dft", "known_error": "In our tests on 74 crystals, none a known magnet or with a U, 83 quadrupole couplings lay typically 10% from the measured ones, but small ones can be far off, and in four salts with nearly degenerate d orbitals Fe's Mössbauer splittings were mostly 1.6 to 3 times too large."}, "notes": ["The gradients are for atoms at rest. Vzz is the tensor's principal value of largest size. A coupling is the size of eQVzz/h, for the isotope's tabulated quadrupole moment Q (Stone, IAEA, INDC(NDS)-0833, 2021). A site's number counts its element's sites in the structure's order.", "The gradients are those of the magnetic state, whose order, uneven filling of the orbitals or slight distortion can give a site a gradient or an asymmetry that the structure's symmetry forbids. Where it makes a site's atoms differ, the largest is given. An NQR line leaves out the hyperfine field of that order, which would split it.", "The remaining notes are on the crystal's structure and ground state.", "The gap in r²SCAN+U may be too narrow, but a U on Mo or W can also open a gap in a crystal that is really a metal.", "r²SCAN+U can choose the wrong magnetic order, or give one to a crystal that really has none."], "values": {"sites": {"Be": {"Vzz_1e21_V_per_m2": -0.079, "asymmetry": 0.69, "Vzz_axis": "at 35° to its shortest bond (to F)", "isotope": "9Be", "quadrupole_coupling_size_MHz": 0.101, "highest_NQR_line_MHz": 0.054}, "Mo": {"Vzz_1e21_V_per_m2": 1.22, "asymmetry": 0.14, "isotope": "95Mo", "quadrupole_coupling_size_MHz": 0.65, "highest_NQR_line_MHz": 0.194}, "F1": {"Vzz_1e21_V_per_m2": 11.8, "asymmetry": 0.23}, "F2": {"Vzz_1e21_V_per_m2": 10.8, "asymmetry": 0.24}, "F3": {"Vzz_1e21_V_per_m2": 10.9, "asymmetry": 0.19}}}, "structure": {"cell": {"a": 7.752, "b": 7.176, "c": 7.628, "beta": 119.08}, "sites": [["Be", "4e", 0, 0.1466, 0.25], ["Mo", "4c", 0.25, 0.25, 0], ["F", "4e", 0, 0.6569, 0.25], ["F", "8f", 0.1072, 0.2702, 0.1677], ["F", "8f", 0.1514, 0.0209, 0.4224]], "relaxed_in": "r²SCAN+U (U = 2.7 eV on Mo)", "starting_structure": "a calculated one from the Alexandria database"}, "ground_state": {"method": "r²SCAN+U", "program": "dft", "energy_above_hull_meV_per_atom": 14, "magnetic_order": "antiferromagnetic"}, "run_times": {"this_property": ["r²SCAN+U single point with electric field gradients (14 atoms, 243 k-points, spin-polarised): 45 s on 16 vCPUs (Intel Xeon)."]}}